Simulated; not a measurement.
{"material": "P-62m Pt₂Ge(11-21) on P-62m Pd₂Ge(11-21)", "family": "joints between two conductors", "design": {"substrate": "Pd2Ge", "film": "Pt2Ge", "fit": 1}, "method": "One abrupt interface between two stoichiometric slabs in vacuum, at 0 K, with the film strained to the substrate. Indices are on the axes of each space group's standard setting. Each crystal was relaxed beforehand in r²SCAN+rVV10 in VASP. The learned potential PET-MAD ranked its faces and endings, and with D3 chose the arrangement, and but for magnetic metals and some other magnets set the film's thinning and inner displacements and each slab's far face, which DFT holds as they are. r²SCAN+rVV10 in our DFT code (PAW, 480 eV, dipole correction) relaxed up to 6 Å on each side of the interface, and the same atoms of each slab alone, for up to three pairs of endings. The values are those of the pair with the highest work of separation less the cost of its two cuts, which is the potential's less what the bare slabs gain in DFT.", "check_against_measurements": {"summary": "The works were compared with published values for 30 pairs. The 6 pairs of solid elements, whose values rest on estimated surface energies, were 0.27 J/m² off (root mean square), but the 24 of a metal on a carbide, nitride or boride, mostly measured as liquid drops and then raised by 28% (the median by which the solid metals' calculated surface energies exceed their liquids' measured surface tensions), were 1.3 J/m² too high on average, and their differences hardly beat predicting none (1.15 against 1.26 J/m²). The work functions of 41 faces, nearly all of elements, were 0.31 eV off, and 0.11 eV too low on average. Works between other compounds, and the distance, are unchecked. About a fifth of the library was added after this comparison: most of its magnets, ordered alloys and semimetals, every crystal of over 24 atoms, and those with Pr, Nd or a noble gas.", "properties": {"work of separation": {"bar": "missed, with an error in a change of 1.18 J/m², against a bar of 0.45 and 1.44 for predicting no change", "least_change_taken_as_resolved": "1.45 J/m²"}, "contact potential": {"bar": "missed, with an error in a change of 0.41 eV, against a bar of 0.30 and 0.82 for predicting no change", "least_change_taken_as_resolved": "0.45 eV"}}}, "warnings": ["Nothing tests how far the two crystals would react in time, or whether this interface could be grown. Other faces, endings or oxygen contents can give very different values."], "substrate": {"formula": "Pd2Ge", "space_group": "P-62m", "lattice_lengths_A": [6.668, 6.668, 3.485], "face": "(11-21)", "cells_in_the_ending": 1, "outer_planes_before_relaxing": "Pd₂Ge₂, Pd₃ at 0.7 Å, PdGe at 1.2 Å, Pd₂Ge₂ at 2.5 Å", "on_the_relaxed_bare_face": "each element's outermost atom lies at a depth of 0.0 Å for Ge and 0.1 Å for Pd", "bare_work_function_eV": 4.94}, "film": {"formula": "Pt2Ge", "space_group": "P-62m", "lattice_lengths_A": [6.712, 6.712, 3.548], "face": "(11-21)", "cells_in_the_ending": 1, "outer_planes_before_relaxing": "Pt₂Ge₂, Pt₃ at 0.7 Å, PtGe at 1.1 Å, Pt₂Ge₂ at 2.6 Å", "on_the_relaxed_bare_face": "each element's outermost atom lies at a depth of 0.0 Å for Ge and 0.2 Å for Pt", "note": "The lattice lengths are the unstrained crystal's, and the bare levels the strained film's.", "bare_work_function_eV": 5.26}, "fit": "1 cell of Pt₂Ge(11-21) on 1 of Pd₂Ge(11-21), with [2-1-1-3] along [1-213], in 55.7 Å² and 90 atoms; the film is strained by −0.7% and −1.2% in the plane and +1.6% along its normal", "values": {"work_of_separation_J_per_m2": 2.98, "shortest_distance_across_A": 2.4, "contact_potential_eV": 0.32}, "standard_errors": {}, "definitions": {"work_of_separation_J_per_m2": "The energy to part the interface into two relaxed slabs, with the film still strained.", "shortest_distance_across_A": "The shortest distance between an atom of the substrate and one of the film.", "contact_potential_eV": "The film's work function less the substrate's, on the bare faces that join."}, "search": ["the learned potential PET-MAD, with D3's dispersion, relaxed 32 placings, and has a work of separation of 2.98 J/m² for this one", "Pd₂Ge ends, before relaxing and in one cell of its face, in Pd₂Ge₂, Pd₃ at 0.7 Å, PdGe at 1.2 Å, Pd₂Ge₂ at 2.5 Å", "Pt₂Ge ends, before relaxing and in one cell of its face, in Pt₂Ge₂, Pt₃ at 0.7 Å, PtGe at 1.1 Å, Pt₂Ge₂ at 2.6 Å"], "other_endings": [], "bonding": "shortest distance across 2.40 Å (Pt–Ge, the film's atom first); contacts within 1.17 times their covalent radii and 0.7 Å of both atoms' shortest: Pt–Ge 9.0 per nm² at 2.40–2.64 Å, Ge–Pd 9.0 per nm² at 2.50–2.74 Å, Pt–Pd 19.7 per nm² at 2.80–3.15 Å", "structure": {"cell_A": [[7.524, 0.0, 0.0], [1.341, 7.403, 0.0], [0.0, 0.0, 38.4]], "symbols": "Ge Pd Pd Pd Pd Pd Pd Ge Ge Ge Pd Pd Pd Pd Pd Pd Ge Ge Ge Pd Pd Pd Pd Pd Pd Ge Ge Ge Pd Pd Pd Pd Pd Pd Ge Ge Ge Pd Pd Pd Pd Pd Pd Ge Ge Ge Pt Pt Pt Pt Pt Pt Ge Ge Ge Pt Pt Pt Pt Pt Pt Ge Ge Ge Pt Pt Pt Pt Pt Pt Ge Ge Ge Pt Pt Pt Pt Pt Pt Ge Ge Ge Pt Pt Pt Pt Pt Pt Ge Ge", "substrate_atoms": 45, "positions_from_the_learned_potential_A": [[1.75, 6.91, 7.61], [3.29, 5.08, 7.82], [5.08, 2.94, 8.25], [7.86, 1.91, 8.18], [5.59, 0.02, 8.18], [8.15, 4.77, 8.71], [2.72, 0.24, 8.71], [5.58, 5.43, 8.61], [2.54, 2.88, 8.61], [6.2, 1.6, 9.99], [1.61, 7.09, 10.11], [3.4, 4.92, 10.56], [6.17, 4.05, 10.61], [3.79, 2.05, 10.6], [6.34, 6.85, 10.94], [1.0, 2.39, 10.94], [2.42, 0.1, 11.23], [8.34, 5.05, 11.24], [4.57, 3.54, 12.42], [6.17, 1.62, 12.48], [1.79, 6.86, 12.93], [4.55, 5.97, 12.98], [2.18, 3.99, 12.98], [3.41, 1.39, 13.36], [6.89, 4.3, 13.36], [0.8, 2.04, 13.6], [6.74, 6.96, 13.58], [2.95, 5.48, 14.81], [4.55, 3.58, 14.91], [6.33, 1.36, 15.31], [1.57, 0.5, 15.36], [8.09, 5.91, 15.39], [1.79, 3.31, 15.74], [5.29, 6.27, 15.72], [6.73, 3.95, 15.99], [3.8, 1.48, 15.98], [8.86, 7.37, 17.24], [2.96, 5.48, 17.29], [4.76, 3.27, 17.74], [7.48, 2.38, 17.72], [5.15, 0.43, 17.84], [7.73, 5.21, 18.15], [2.35, 0.79, 18.04], [5.17, 5.83, 18.29], [2.21, 3.37, 18.35], [7.23, 6.43, 30.79], [4.33, 0.89, 30.52], [2.08, 5.88, 30.25], [7.35, 3.99, 30.25], [2.51, 3.07, 30.27], [4.92, 5.71, 29.77], [7.01, 1.18, 29.77], [5.06, 3.19, 30.18], [1.94, 0.58, 30.19], [1.57, 4.2, 28.34], [7.47, 6.15, 28.21], [4.11, 3.67, 27.91], [1.64, 1.6, 27.92], [4.35, 0.87, 27.77], [6.87, 3.43, 27.4], [2.73, 6.25, 27.41], [6.99, 0.8, 27.21], [5.3, 5.67, 27.21], [3.24, 2.2, 25.95], [1.61, 4.16, 25.79], [5.72, 1.77, 25.39], [4.56, 7.09, 25.39], [7.33, 6.32, 25.35], [1.0, 1.46, 24.99], [4.38, 4.27, 25.0], [2.34, 6.26, 24.76], [6.9, 3.81, 24.91], [4.98, 0.17, 23.42], [3.28, 2.05, 23.3], [8.81, 7.25, 22.73], [6.44, 5.05, 22.91], [1.73, 4.46, 22.85], [4.06, 6.6, 22.7], [5.97, 2.23, 22.33], [4.18, 4.11, 22.21], [0.93, 2.09, 22.6], [8.06, 5.48, 20.88], [6.24, 7.3, 20.75], [3.03, 5.14, 20.17], [0.66, 3.0, 20.36], [3.43, 2.33, 20.29], [5.8, 4.48, 20.2], [0.08, 0.11, 19.76], [5.89, 2.01, 19.73], [2.42, 0.13, 20.48]], "relaxed_positions_A": [[1.75, 6.91, 7.61], [3.29, 5.08, 7.82], [5.08, 2.94, 8.25], [7.86, 1.91, 8.18], [5.59, 0.02, 8.18], [8.15, 4.77, 8.71], [2.72, 0.24, 8.71], [5.58, 5.43, 8.61], [2.54, 2.88, 8.61], [6.2, 1.6, 9.99], [1.61, 7.09, 10.11], [3.4, 4.92, 10.56], [6.17, 4.05, 10.61], [3.79, 2.05, 10.6], [6.34, 6.85, 10.94], [1.0, 2.39, 10.94], [2.42, 0.1, 11.23], [8.34, 5.05, 11.24], [4.57, 3.54, 12.42], [6.17, 1.62, 12.48], [1.79, 6.86, 12.93], [4.55, 5.97, 12.98], [2.18, 3.99, 12.98], [3.41, 1.39, 13.36], [6.89, 4.3, 13.36], [0.8, 2.04, 13.59], [6.74, 6.96, 13.58], [2.95, 5.47, 14.83], [4.57, 3.58, 14.91], [6.35, 1.38, 15.33], [1.58, 0.51, 15.35], [8.09, 5.92, 15.38], [1.85, 3.33, 15.81], [5.28, 6.26, 15.72], [6.76, 3.93, 15.96], [3.81, 1.47, 15.96], [8.86, 7.42, 17.24], [2.98, 5.54, 17.34], [4.7, 3.27, 17.74], [7.45, 2.44, 17.76], [5.13, 0.44, 17.83], [7.76, 5.26, 18.15], [2.33, 0.91, 18.01], [5.22, 5.79, 18.23], [2.16, 3.46, 18.42], [7.31, 6.3, 30.75], [4.41, 0.77, 30.48], [2.16, 5.75, 30.21], [7.43, 3.87, 30.21], [2.59, 2.94, 30.23], [5.0, 5.58, 29.73], [7.09, 1.05, 29.73], [5.14, 3.06, 30.14], [2.02, 0.46, 30.15], [1.65, 4.07, 28.3], [7.55, 6.03, 28.17], [4.19, 3.54, 27.87], [1.72, 1.48, 27.88], [4.43, 0.74, 27.73], [6.95, 3.31, 27.36], [2.8, 6.13, 27.37], [7.06, 0.67, 27.17], [5.38, 5.54, 27.17], [3.32, 2.08, 25.91], [1.69, 4.03, 25.75], [5.79, 1.65, 25.35], [4.64, 6.97, 25.35], [7.4, 6.19, 25.31], [1.08, 1.33, 24.95], [4.45, 4.14, 24.96], [2.44, 6.13, 24.72], [6.96, 3.71, 24.9], [5.01, 0.08, 23.4], [3.3, 1.98, 23.24], [8.83, 7.15, 22.74], [6.42, 4.95, 22.92], [1.71, 4.36, 22.81], [4.1, 6.61, 22.61], [5.97, 2.16, 22.33], [4.17, 4.08, 22.23], [0.92, 2.0, 22.62], [8.03, 5.48, 20.88], [6.22, 7.32, 20.71], [3.0, 5.18, 20.23], [0.62, 2.96, 20.42], [3.4, 2.37, 20.31], [5.79, 4.52, 20.19], [0.06, 0.14, 19.79], [5.85, 2.04, 19.72], [2.43, 0.13, 20.38]], "largest_force_eV_per_A": 0.027}, "run_times": ["structure search with the learned potential PET-MAD and D3 (90 atoms): 345 s on 16 vCPUs (AMD EPYC).", "r²SCAN+rVV10 relaxation of a slab in our DFT code, 3 runs (45 to 90 atoms): 30 to 168 s each on 16 vCPUs (AMD EPYC).", "r²SCAN+rVV10 single point of a slab in our DFT code, 3 runs (45 to 90 atoms): 34 to 209 s each on 16 vCPUs (AMD EPYC)."]}